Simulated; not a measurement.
{"formula": "C14H12N2O4Pb", "space_group": "P-1", "property": "effective masses", "method": {"name": "r²SCAN+rVV10 without spin–orbit coupling or phonons, as the bare bands' conductivity masses, averaged over each edge's carriers at 300 K", "program": "The DFT code and BoltzTraP2 26.3.1"}, "notes": ["A carrier's mass is the harmonic mean over directions.", "The distance to the next band is the least at one k-point, among the states within 0.1 eV of the edge.", "A density-of-states mass gives the effective density of states at 300 K, and can lie under the conductivity mass where a band isn't parabolic.", "Spin–orbit coupling on its heavy atoms can change the masses markedly.", "Values are capped at 50 mₑ. A heavier mass is only rough, and the interpolation's noise can make it far too light.", "Coordinates of k are in the reciprocal axes of the conventional cell.", "The remaining notes are on the crystal's structure and ground state.", "The gap in r²SCAN+rVV10 is typically 20 to 30% too narrow, by our tests."], "caution": "Some of these results are doubtful; see the notes after them.", "values": {"electron_mass_mₑ": 4.7, "electron_masses_by_direction_mₑ": {"at 7° from the normal to the ab plane": 2.6, "at 21° from [1−10]": 5.9, "at 13° from [110]": 12}, "electron_density_of_states_mass_mₑ": 4.9, "effective_density_of_conduction_states_at_300_K_per_cm3": 2.7e+20, "conduction_bottom_at": "zone-boundary point k = (0, 0.5, 0.5)", "distance_to_the_next_conduction_band_eV": 0.01, "hole_mass_mₑ": 27, "hole_masses_by_direction_mₑ": {"at 16° from [1−10]": 11, "at 13° from a": 48, "at 2° from the normal to the ab plane": "over 50"}, "hole_density_of_states_mass_mₑ": 11, "effective_density_of_valence_states_at_300_K_per_cm3": 9.2e+20, "valence_top_at": "Γ", "distance_to_the_next_valence_band_eV": 0.01}, "structure": {"cell": {"a": 6.601, "b": 7.775, "c": 13.705, "alpha": 75.46, "beta": 88.45, "gamma": 71.27}, "sites": [["N", "2i", 0.0704, 0.2442, 0.1013], ["N", "2i", 0.3425, 0.9262, 0.5977], ["H", "2i", -0.0137, 0.3529, 0.1308], ["H", "2i", -0.0119, 0.2566, 0.0366], ["H", "2i", 0.094, 0.1711, 0.3026], ["H", "2i", 0.1567, 0.9208, 0.054], ["H", "2i", 0.1901, 0.856, 0.4214], ["H", "2i", 0.1923, 0.564, 0.5128], ["H", "2i", 0.2111, 0.5698, 0.6928], ["H", "2i", 0.2526, 0.2666, 0.4664], ["H", "2i", 0.286, 0.5698, 0.3557], ["H", "2i", 0.3326, -0.0249, 0.7797], ["H", "2i", 0.3821, 0.9207, 0.5267], ["H", "2i", 0.4303, 0.811, 0.6508], ["Pb", "2i", 0.4327, 0.2648, 0.0504], ["C", "2i", 0.1172, 0.0655, 0.1708], ["C", "2i", 0.1297, 0.0466, 0.2745], ["C", "2i", 0.1655, 0.9056, 0.1346], ["C", "2i", 0.1876, 0.8687, 0.3408], ["C", "2i", 0.2273, 0.7278, 0.2013], ["C", "2i", 0.2269, 0.4347, 0.5719], ["C", "2i", 0.2329, 0.4398, 0.6721], ["C", "2i", 0.2381, 0.7092, 0.3051], ["C", "2i", 0.2627, 0.2662, 0.5455], ["C", "2i", 0.272, 0.272, 0.7472], ["C", "2i", 0.2851, 0.5581, 0.1611], ["C", "2i", 0.2843, 0.2698, 0.8555], ["C", "2i", 0.3081, 0.0966, 0.6203], ["C", "2i", 0.308, 0.1037, 0.7212], ["O", "2i", 0.2658, 0.4218, 0.8799], ["O", "2i", 0.2702, 0.5868, 0.0641], ["O", "2i", 0.3208, 0.1165, 0.9224], ["O", "2i", 0.3455, 0.3968, 0.2192]], "relaxed_in": "r²SCAN+rVV10", "starting_structure": "a measured one from the Crystallography Open Database"}, "ground_state": {"method": "r²SCAN+rVV10", "program": "dft", "energy_above_hull_meV_per_atom": 144, "magnetic_order": "none"}, "notes_on_the_results": {"notes": ["Holes, whose edge lies at Γ: 11.3 mₑ at 16° from [1−10], 48.2 at 13° from a and 300 at 2° from the normal to the ab plane, with a harmonic mean of 26.6. Their density-of-states mass, with all bands and valleys, is 11.1 mₑ. At the edge's own wavevector, the next band lies 0.16 eV lower. Among the states within 0.1 eV of the edge, that vertical distance falls to about 0.01 eV.", "The remaining notes are on the crystal's structure and ground state.", "Its volume ends 6% smaller than in the measured structure from which it began. The calculation leaves out thermal and zero-point expansion."], "on_the_method": {"known_error": "We have no test on bands as narrow as its electrons' and holes', whose masses depend strongly on the functional, and whose real carriers often hop as small polarons."}}, "run_times": {"this_property": ["r²SCAN+rVV10 single point with band energies, 5 runs (66 atoms, 18 k-points): from 25 s (bands at 40 k-points) to 78 s (bands at 299 k-points) on 16 vCPUs (AMD EPYC), summing to 4.7 min.", "BoltzTraP2, band interpolation and Boltzmann transport (66 atoms, 6 bands, 350 irreducible k-points): 5 s on 4 vCPUs (AMD EPYC).", "Together these used 76 vCPU-minutes."]}}